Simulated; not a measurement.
{"formula": "KVMoF6", "space_group": "P312", "property": "electric field gradients and quadrupole couplings", "method": {"name": "r²SCAN+U (U = 1 eV on V and 2.7 eV on Mo)", "program": "dft", "known_error": "In our tests on 74 crystals, none a known magnet or with a U, 83 quadrupole couplings lay typically 10% from the measured ones, but small ones can be far off, and in four salts with nearly degenerate d orbitals Fe's Mössbauer splittings were mostly 1.6 to 3 times too large."}, "notes": ["The gradients are for atoms at rest. Vzz is the tensor's principal value of largest size. A coupling is the size of eQVzz/h, for the isotope's tabulated quadrupole moment Q (Stone, IAEA, INDC(NDS)-0833, 2021).", "The gradients are those of the magnetic state, whose order, uneven filling of the orbitals or slight distortion can give a site a gradient or an asymmetry that the structure's symmetry forbids. Where it makes a site's atoms differ, the largest is given. An NQR line leaves out the hyperfine field of that order, which would split it.", "The remaining notes are on the crystal's structure and ground state.", "The gap in r²SCAN+U may be too narrow, but a U on Mo or W can also open a gap in a crystal that is really a metal.", "r²SCAN+U can choose the wrong magnetic order, or give one to a crystal that really has none."], "caution": "Some of these results are doubtful; see the notes after them.", "structure": {"cell": {"a": 5.499, "c": 5.717}, "sites": [["K", "1a", 0, 0, 0], ["V", "1d", "1/3", "2/3", 0.5], ["Mo", "1f", "2/3", "1/3", 0.5], ["F", "6l", 0.3608, 0.0027, 0.3064]], "relaxed_in": "r²SCAN+U (U = 1 eV on V and 2.7 eV on Mo)", "starting_structure": "a calculated one from the Alexandria database"}, "values": {"sites": {"K": {"Vzz_1e21_V_per_m2": -1.72, "asymmetry": 0.0, "isotope": "39K", "quadrupole_coupling_size_MHz": 2.51, "highest_NQR_line_MHz": 1.25}, "V": {"Vzz_1e21_V_per_m2": 0.68, "asymmetry": 0.0, "Vzz_axis": "along c", "isotope": "51V", "quadrupole_coupling_size_MHz": 0.849, "highest_NQR_line_MHz": 0.182}, "Mo": {"Vzz_1e21_V_per_m2": 2.01, "asymmetry": 0.0, "isotope": "95Mo", "quadrupole_coupling_size_MHz": 1.07, "highest_NQR_line_MHz": 0.321}, "F": {"Vzz_1e21_V_per_m2": 6.24, "asymmetry": 0.99}}}, "ground_state": {"method": "r²SCAN+U", "program": "dft", "energy_above_hull_meV_per_atom": 45, "magnetic_order": "ferrimagnetic"}, "notes_on_the_results": {"notes": ["By Löwdin's projections, V's d orbitals hold 3.48 electrons, and dxy + dx²−y² − (dxz + dyz)/2 − dz² is −0.06, with z along the axis of Vzz. These counts move charge from anions to cations, so they compare only between sites with like neighbours, and to about 0.03 electron. A positive imbalance makes Vzz more positive, but uneven p orbitals, which aren't counted, often outweigh it.", "Where the asymmetry is near 1, Vzz's sign and axis say little.", "The remaining notes are on the crystal's structure and ground state.", "The lowest calculated mixture of competing phases rests on the fitted energy of Mo, with which that metal's compounds are usually off by 0.1 eV for each of its atoms, and seldom by over 0.3. Alloys and other metal-rich compounds of Mo are left out in r²SCAN+U, and one of them might lower the mixture."]}, "run_times": {"this_property": ["r²SCAN+U single point with electric field gradients (9 atoms, 392 k-points, spin-polarised): 55 s on 4 vCPUs (Intel Xeon).", "r²SCAN+U single point (9 atoms, 392 k-points, spin-polarised): 80 s on 4 vCPUs (Intel Xeon).", "Together these used 9.0 vCPU-minutes."]}}